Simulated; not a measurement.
{"formula": "LiNbO3", "space_group": "R3c", "property": "vacancy", "of": {"defect": "Nb vacancy", "charge": 0}, "method": {"name": "r²SCAN supercell, relaxed in a fixed cell", "program": "our DFT code", "known_error": "In 25 pure metals the vacancy's energy was 0.3 eV from the measured one on average and up to 1.1 eV off, and five vacancies other than O's in compounds with a gap were 0.2 to 1.1 eV too low; no alloy or metallic compound was checked, and of magnetic compounds only two oxides, whose O vacancies were 0.3 and 0.9 eV too high."}, "notes": ["It is in a supercell of 80 atoms that repeats every 10.3 Å.", "In the compound the chemical potential of Nb is at most its element's, and wherever it is lower, the vacancy costs less by as much.", "Only the neutral defect was calculated, though in a crystal with a gap a charged one may cost less.", "The remaining notes are on the crystal's structure and ground state.", "In a wide-gap oxide of Ti, V, Nb, Ta, Mo or W, the gap in r²SCAN is typically 0 to 15% below the measured edge of absorption, by our tests."], "caution": "Some of these results are doubtful; see the notes after them.", "structure": {"cell": {"a": 5.137, "c": 13.885}, "sites": [["Li", "6a", 0, 0, 0], ["Nb", "6a", 0, 0, 0.2178], ["O", "18b", 0.0448, 0.3436, 0.2808]], "relaxed_in": "r²SCAN", "starting_structure": "a measured one from the Crystallography Open Database"}, "values": {"formation_energy_with_its_atom_put_in_its_element_eV": 13.81, "the_same_with_no_atom_moved_eV": 19.61, "element_as": "bcc Nb (space group Im-3m)", "change_of_net_moment_muB": 1.0, "is_lower_by_another_search": true}, "ground_state": {"method": "r²SCAN", "program": "our DFT code", "energy_above_hull_meV_per_atom": 0, "magnetic_order": "none"}, "notes_on_the_results": {"notes": ["Relaxing moves the nearest atoms: 6 O by between 0.96 Å inwards and 0.18 Å outwards. That counts only the distance from the site, and the whole move is up to 1.83 Å. The distances that shorten by 0.4 Å or more, to under 3.6 Å, are 2 O–O from 2.88 to 1.35 Å, 1 Nb–O from 4.64 to 3.26 Å, 1 Nb–O from 3.85 to 3.36 Å, 1 Li–O from 3.47 to 2.98 Å, 1 Li–O from 4.60 to 3.00 Å, 1 Li–O from 4.69 to 3.20 Å and 7 more, which may include new bonds.", "The crystal's gap in r²SCAN is 4.00 eV, and the vacancy leaves 1.0 electrons in it, about 0.5 eV above the valence band, and 1.0 empty states in it, about 2.2 eV above the valence band. Further filled levels lie up to about 0.1 eV above the valence band.", "A learned potential (PET-OMat) gave DFT its first guess. It also pushed the atoms around this vacancy to look for other minima, and the lowest that it reached in that way led DFT to the form that counts. Such a search can miss a still lower one. Six further starting structures for DFT had a new bond or two between the vacancy's anions. Those gave no clearly lower form. Also relaxed: the same site from a starting structure with bonded anions, 0.70 eV higher (its largest move is O's 1.75 Å, its shortest new contact is O–O at 1.31 Å and its highest filled level lies about 0.3 eV above the valence band); the same site from a starting structure with bonded anions, 1.17 eV higher (its largest move is O's 1.77 Å and its shortest new contact is O–O at 1.30 Å); the same site from a starting structure with bonded anions, 2.42 eV higher (its largest move is Li's 2.66 Å, its shortest new contact is O–O at 1.32 Å and its highest filled level lies about 1.4 eV above the valence band); the same site from a starting structure with bonded anions, 2.47 eV higher; the same site from the undistorted crystal, 4.29 eV higher.", "Our separate study of its charges, by VASP in the same functional, gave the neutral vacancy 13.40 eV against its element. So a lower form may have been missed here, though that study's supercell and single k-point may account for a few tenths of an eV."]}, "run_times": {"this_property": ["The learned potential PET-OMat, relaxations of a supercell with a vacancy (79 atoms, 1 defect position): 81 s on 16 vCPUs (Intel Xeon).", "Our DFT code, r²SCAN relaxation in a fixed cell, 17 runs (2×2×2 k-mesh): from 31 s (80 atoms, 6 steps) to 3.7 min (79 atoms, spin-polarised, 8 steps) on 16 vCPUs, summing to 24 min.", "Our DFT code, r²SCAN single point, 18 runs (79 atoms, spin-polarised): from 21 s (2×2×2 k-mesh) to 1.9 min (25 k-points) on 16 vCPUs (AMD EPYC), summing to 12 min.", "Our DFT code, r²SCAN single point, 2 runs (10 atoms): 3 s (4×4×4 k-mesh) and 9 s (200 k-points) on 4 vCPUs (AMD EPYC).", "Together these used 10 vCPU-hours.", "Its runs, timed or not, include those on the perfect crystal, but not any shared ones behind its element's energy."]}}